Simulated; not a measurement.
{"material": "amorphous SiO₂/largely crystalline HfO₂ with an oxide layer of 50% In and 50% Nb", "family": "dipole layers between amorphous silica and largely crystalline hafnia", "design": {"dopant": "Nb", "codopant": "In", "share": 50}, "added_cations_1e14_per_cm2": {"In": 3.63, "Nb": 3.63}, "method": "Learned potentials made this structure. NEP89 quenched the two films, and PET-MAD relaxed them, and then, with every mass set to 25 u, melted the middle of the stack at 5000 K, held it at 3200 K for 4.5 ps, cooled it to 1400 K in 9 ps and then to 100 K, and relaxed it. r²SCAN at 500 eV (PAW, Γ point, dipole correction) then relaxed it for up to 12 steps, towards 0.12 eV/Å. Atoms tagged 0 stayed where the potentials put them, and those tagged 2 moved as one body. The undoped stacks' and crystalline oxides' values were calculated beforehand in the DFT code, with the same PAW files. A threshold shift is the vacuum step of a blank, which is the same stack with a layer of HfO₂, less this stack's.", "check_against_measurements": "This method missed its check: for six elements, differences between mean shifts were 0.32 V off, where 0.25 was allowed and predicting no change gives 0.44. That supports a large change's direction, and not its size. The other quantities are unchecked. No measured shift was compared for In. No measured shift was compared for Nb.", "limits": "There is no silicon channel, gate metal or fixed charge, and the layer was put at the interface by hand. The potentials have no explicit long-range electrostatics. PET-MAD's energies favour large dipoles more than r²SCAN's do, so it probably exaggerates differences between layers. The slab's free faces can set its gap. The melt's height is fixed by an assumed volume for each oxide, which the added thickness mostly repeats.", "note": "This is one small glass. Its step scatters from glass to glass by 0.6 to 1.2 V, depending on the layer, so only the mean of many is a prediction. A state's shares are as the DFT code divides it among the atoms, and another division would give other shares.", "zero_of_the_shifts": "The blank only adds HfO₂ to HfO₂, which should shift nothing, yet its vacuum step lies 0.26 ± 0.05 V from that of the stack with no layer, for an unknown cause. So the zero of these shifts is unsure by about that much, and those from the blank were mostly more negative than the measured ones. This layer's mean shift is negative from the blank and positive from the stack with no layer, so the calculation doesn't show which way it moves a threshold.", "threshold_shift_of_all_cells_V": {"mean": -0.036, "standard_error": 0.068, "cells": 126, "mean_from_the_stack_with_no_layer": 0.229}, "left_out_of_the_mean_because": "the gap was under 0.2 eV", "r2SCAN": {"vacuum_step_hafnia_less_silica_eV": 0.139, "slab_gap_eV": 0.022, "highest_filled_state_shares": {"Si": 0.04, "O": 0.91, "Hf": 0.0, "Nb": 0.0, "In": 0.05}, "lowest_empty_state_shares": {"Si": 0.01, "O": 0.96, "Hf": 0.01, "Nb": 0.0, "In": 0.01}, "threshold_shift_V": -1.405, "largest_force_left_eV_per_angstrom": 0.104, "dopants": {"In": {"effective_coordination_number": 5.31, "oxygen_bond_angstrom": 2.27, "share_of_its_oxygens_on_Si": 0.39, "share_of_its_oxygens_on_Hf": 0.48}, "Nb": {"effective_coordination_number": 4.91, "oxygen_bond_angstrom": 1.93, "share_of_its_oxygens_on_Si": 0.05, "share_of_its_oxygens_on_Hf": 0.7}}, "Si_O_Si_bridges": 44, "oxygens_on_one_Si": 8, "O_O_bonds": 0}, "structure_from_the_learned_potentials": {"cell_angstrom": [10.5, 10.5, 29.0], "elements": "Si O Si O O O O O O Si O O Si O O O Si O O O Si O O O Si O O O O O Si O Si Si Si Si Si Si O O O O O Si Si O O O Si O O Si O Si Si O O Si O Si O O O O Si O O O O O Si O O O O Hf O O O O Hf O O Hf O Hf Hf O O O O O Hf O Hf O Hf O Hf Hf Hf O Hf O Hf O Hf O Hf O O Hf O O Hf O Hf O O O O O O Hf Hf Hf Hf O O O O Hf O O O O O O O O O Hf O O O O O O O O O O Nb In O O O O Nb O In Nb In O O O In Nb", "tags": "110101100111101110000000111110101111000111001001001010011001101110010001122221121222121211112112111212122211222112112211121112211222222211112212111111111111111111111111", "positions_angstrom": [[0.612, 3.587, 11.042], [5.36, 1.957, 11.475], [9.562, 9.841, 6.348], [8.475, 6.158, 12.473], [8.583, 8.67, 5.74], [7.953, 1.903, 10.103], [2.75, 3.437, 13.72], [3.155, 3.699, 7.904], [9.185, 4.072, 5.644], [8.321, 5.199, 11.205], [3.201, 8.514, 10.242], [10.122, 10.126, 11.755], [7.843, 7.796, 9.625], [2.905, 9.26, 7.636], [9.658, 4.298, 10.9], [5.712, 3.436, 9.471], [2.703, 9.697, 9.273], [1.441, 1.63, 7.339], [7.373, 2.01, 5.823], [2.531, 6.176, 7.354], [7.741, 3.559, 6.275], [5.068, 5.57, 7.633], [2.299, 7.861, 5.413], [6.284, 1.317, 8.095], [9.1, 10.121, 13.022], [1.188, 2.957, 9.608], [9.289, 8.551, 9.736], [3.632, 0.492, 9.747], [1.457, 8.847, 15.854], [8.574, 0.166, 7.365], [4.236, 0.801, 11.319], [7.752, 3.458, 7.93], [2.497, 8.024, 11.652], [7.016, 2.527, 9.042], [5.669, 3.504, 11.108], [2.016, 2.1, 13.213], [7.122, 0.737, 6.838], [2.515, 6.272, 5.736], [0.587, 4.054, 7.359], [9.099, 8.685, 13.759], [9.439, 0.731, 14.157], [3.447, 5.608, 9.698], [2.121, 0.061, 5.435], [1.067, 1.28, 5.77], [6.453, 9.311, 12.147], [4.037, 5.784, 5.259], [10.129, 0.573, 5.436], [1.108, 9.906, 9.56], [3.575, 5.255, 8.188], [0.416, 9.106, 6.86], [8.004, 6.19, 9.901], [7.108, 8.424, 6.439], [6.321, 8.546, 13.633], [5.492, 5.781, 6.073], [1.964, 9.177, 6.31], [0.916, 7.889, 11.231], [5.025, 9.978, 11.806], [1.657, 3.068, 8.076], [7.347, 8.009, 7.999], [3.193, 5.262, 11.263], [6.862, 8.396, 10.807], [6.373, 9.893, 6.28], [3.268, 6.656, 12.025], [1.694, 4.735, 11.389], [0.064, 9.121, 10.579], [0.985, 2.749, 5.061], [1.237, 5.369, 5.188], [2.981, 1.223, 12.211], [6.233, 7.219, 5.807], [6.572, 4.59, 5.747], [0.334, 4.105, 5.758], [7.613, 10.403, 12.408], [9.338, 9.074, 18.088], [2.31, 8.162, 22.118], [0.548, 3.228, 23.933], [4.059, 7.048, 22.405], [5.805, 5.642, 21.919], [9.23, 5.944, 15.251], [3.966, 1.631, 20.319], [7.564, 0.421, 23.87], [5.904, 0.159, 19.72], [4.055, 3.232, 23.932], [0.554, 0.419, 23.876], [4.053, 1.797, 22.407], [7.446, 4.301, 20.121], [0.559, 7.045, 22.412], [9.178, 5.494, 19.795], [7.551, 3.231, 23.929], [9.101, 2.895, 15.988], [7.336, 4.643, 16.873], [7.596, 6.857, 20.161], [0.751, 4.56, 16.442], [9.302, 4.381, 23.506], [2.416, 6.461, 14.689], [5.736, 5.425, 19.874], [2.298, 0.385, 21.922], [0.838, 8.575, 17.757], [2.622, 4.133, 18.362], [7.458, 2.897, 18.629], [2.301, 4.38, 23.507], [2.314, 0.339, 19.69], [5.803, 2.913, 22.112], [8.019, 7.079, 14.143], [4.052, 5.672, 23.873], [0.549, 1.795, 22.404], [4.066, 8.48, 23.933], [7.66, 8.022, 18.324], [0.456, 6.383, 20.269], [5.804, 4.382, 23.501], [7.559, 8.481, 23.931], [5.81, 8.165, 22.11], [4.094, 8.111, 18.428], [7.607, 9.546, 19.837], [9.302, 5.641, 21.926], [9.404, 0.188, 19.624], [4.15, 9.588, 19.897], [9.312, 9.633, 23.502], [9.313, 8.163, 22.118], [4.116, 6.889, 20.187], [0.717, 9.517, 19.62], [9.166, 6.444, 17.989], [0.564, 8.478, 23.939], [5.793, 6.682, 18.241], [5.992, 9.332, 15.764], [2.993, 8.229, 14.81], [7.555, 1.797, 22.4], [5.812, 9.63, 23.502], [4.116, 4.236, 20.375], [9.381, 3.919, 18.562], [5.807, 0.388, 21.919], [7.55, 5.673, 23.878], [7.559, 7.048, 22.406], [4.056, 0.421, 23.875], [2.3, 2.909, 22.121], [9.308, 0.388, 21.915], [2.296, 5.637, 21.923], [4.389, 4.66, 16.165], [2.83, 1.582, 18.05], [0.564, 1.439, 20.249], [2.248, 7.147, 18.206], [0.553, 5.67, 23.883], [2.311, 9.63, 23.507], [5.587, 4.005, 18.409], [9.302, 2.915, 22.113], [4.419, 4.33, 11.681], [7.273, 7.744, 16.243], [1.598, 1.265, 14.513], [7.478, 0.17, 15.93], [6.327, 5.918, 14.561], [2.622, 9.613, 17.957], [7.051, 4.215, 11.54], [4.154, 10.075, 15.431], [9.204, 1.035, 16.03], [2.483, 4.594, 15.335], [2.663, 8.916, 12.963], [7.556, 1.605, 20.296], [4.558, 7.648, 16.231], [0.73, 2.501, 12.232], [9.464, 4.757, 16.644], [5.743, 1.623, 18.38], [2.322, 5.629, 19.736], [4.008, 2.985, 18.855], [2.366, 0.506, 16.217], [5.884, 9.303, 17.941], [8.673, 1.299, 18.09], [0.261, 0.377, 16.875], [4.285, 1.699, 6.735], [5.843, 5.739, 16.292]]}, "structure_after_r2SCAN": {"cell_angstrom": [10.5, 10.5, 29.0], "elements": "Si O Si O O O O O O Si O O Si O O O Si O O O Si O O O Si O O O O O Si O Si Si Si Si Si Si O O O O O Si Si O O O Si O O Si O Si Si O O Si O Si O O O O Si O O O O O Si O O O O Hf O O O O Hf O O Hf O Hf Hf O O O O O Hf O Hf O Hf O Hf Hf Hf O Hf O Hf O Hf O Hf O O Hf O O Hf O Hf O O O O O O Hf Hf Hf Hf O O O O Hf O O O O O O O O O Hf O O O O O O O O O O Nb In O O O O Nb O In Nb In O O O In Nb", "tags": "110101100111101110000000111110101111000111001001001010011001101110010001122221121222121211112112111212122211222112112211121112211222222211112212111111111111111111111111", "positions_angstrom": [[0.612, 3.55, 10.994], [5.335, 1.926, 11.454], [9.562, 9.841, 6.348], [8.575, 6.178, 12.221], [8.583, 8.67, 5.74], [7.912, 1.912, 10.107], [2.623, 3.085, 13.854], [3.155, 3.699, 7.904], [9.185, 4.072, 5.644], [8.342, 5.138, 11.046], [3.245, 8.47, 10.165], [10.16, 9.954, 11.655], [7.839, 7.688, 9.545], [2.905, 9.26, 7.636], [9.679, 4.243, 10.751], [5.679, 3.422, 9.472], [2.71, 9.667, 9.235], [1.441, 1.63, 7.339], [7.373, 2.01, 5.823], [2.531, 6.176, 7.354], [7.741, 3.559, 6.275], [5.068, 5.57, 7.633], [2.299, 7.861, 5.413], [6.284, 1.317, 8.095], [9.084, 9.958, 12.865], [1.23, 2.923, 9.602], [9.289, 8.428, 9.647], [3.658, 0.471, 9.633], [1.302, 8.337, 15.497], [8.574, 0.166, 7.365], [4.241, 0.759, 11.221], [7.752, 3.458, 7.93], [2.471, 7.955, 11.51], [6.986, 2.541, 9.017], [5.675, 3.474, 11.112], [1.899, 1.901, 13.048], [7.122, 0.737, 6.838], [2.515, 6.272, 5.736], [0.587, 4.054, 7.359], [9.072, 8.564, 13.662], [9.411, 0.614, 13.942], [3.427, 5.57, 9.717], [2.121, 0.061, 5.435], [1.067, 1.28, 5.77], [6.421, 9.188, 11.991], [4.037, 5.784, 5.259], [10.129, 0.573, 5.436], [1.12, 9.847, 9.51], [3.575, 5.255, 8.188], [0.416, 9.106, 6.86], [7.979, 6.071, 9.725], [7.108, 8.424, 6.439], [6.255, 8.401, 13.432], [5.492, 5.781, 6.073], [1.964, 9.177, 6.31], [0.94, 7.709, 11.001], [5.019, 9.926, 11.674], [1.657, 3.068, 8.076], [7.347, 8.009, 7.999], [3.204, 5.209, 11.28], [6.81, 8.256, 10.683], [6.373, 9.893, 6.28], [3.272, 6.631, 12.033], [1.726, 4.638, 11.452], [0.075, 8.982, 10.454], [0.985, 2.749, 5.061], [1.237, 5.369, 5.188], [2.915, 1.137, 12.026], [6.233, 7.219, 5.807], [6.572, 4.59, 5.747], [0.334, 4.105, 5.758], [7.621, 10.243, 12.201], [9.148, 8.638, 17.774], [2.12, 7.681, 21.749], [0.357, 2.747, 23.564], [3.869, 6.567, 22.036], [5.614, 5.161, 21.55], [9.187, 5.675, 14.96], [3.821, 1.156, 19.937], [7.373, -0.06, 23.501], [5.693, -0.291, 19.389], [3.865, 2.751, 23.563], [0.363, -0.062, 23.507], [3.862, 1.316, 22.038], [7.266, 3.851, 19.802], [0.369, 6.564, 22.043], [9.002, 5.051, 19.465], [7.36, 2.75, 23.56], [8.766, 2.513, 15.8], [7.178, 4.425, 16.462], [7.391, 6.389, 19.802], [0.487, 4.059, 16.218], [9.111, 3.9, 23.138], [2.15, 5.995, 14.489], [5.572, 4.981, 19.482], [2.107, -0.096, 21.553], [0.627, 8.138, 17.424], [2.702, 3.833, 17.733], [7.321, 2.443, 18.347], [2.111, 3.899, 23.138], [2.115, -0.102, 19.364], [5.612, 2.432, 21.743], [8.019, 6.909, 13.953], [3.861, 5.191, 23.504], [0.359, 1.314, 22.036], [3.875, 7.999, 23.564], [7.46, 7.605, 18.039], [0.3, 5.911, 19.875], [5.614, 3.901, 23.132], [7.368, 8.0, 23.562], [5.619, 7.684, 21.741], [3.906, 7.676, 18.106], [7.401, 9.088, 19.52], [9.112, 5.16, 21.557], [9.242, -0.324, 19.336], [3.947, 9.112, 19.562], [9.122, 9.152, 23.133], [9.122, 7.682, 21.749], [3.926, 6.404, 19.802], [0.55, 9.04, 19.294], [9.007, 6.042, 17.67], [0.373, 7.997, 23.57], [5.611, 6.289, 17.87], [5.812, 9.032, 15.484], [2.869, 7.785, 14.49], [7.364, 1.316, 22.032], [5.622, 9.149, 23.133], [3.895, 3.753, 19.916], [9.17, 3.496, 18.235], [5.616, -0.093, 21.55], [7.36, 5.192, 23.51], [7.368, 6.567, 22.037], [3.865, -0.06, 23.506], [2.11, 2.428, 21.752], [9.117, -0.093, 21.546], [2.105, 5.156, 21.554], [4.419, 4.352, 15.659], [2.622, 1.201, 17.714], [0.382, 0.979, 19.876], [2.071, 6.699, 17.808], [0.363, 5.189, 23.514], [2.12, 9.15, 23.138], [5.508, 3.548, 18.03], [9.111, 2.434, 21.744], [4.44, 4.304, 11.726], [7.128, 7.439, 15.928], [1.444, 0.97, 14.268], [7.327, -0.157, 15.61], [6.318, 5.73, 14.082], [2.427, 9.189, 17.618], [7.089, 4.163, 11.48], [3.956, 9.706, 15.155], [9.019, 0.68, 15.827], [2.384, 4.277, 15.559], [2.517, 8.85, 12.816], [7.32, 1.146, 19.934], [4.428, 7.277, 15.819], [0.64, 2.409, 12.131], [9.225, 4.423, 16.336], [5.529, 1.171, 18.003], [2.16, 5.146, 19.333], [3.933, 2.485, 18.451], [2.191, 0.076, 15.932], [5.688, 8.9, 17.623], [8.557, 0.832, 17.827], [0.126, -0.12, 16.554], [4.213, 1.484, 6.939], [5.774, 5.511, 15.814]]}, "run_times": ["melt and quench of 2 cells with the learned potential PET-MAD, 64 runs (168 atoms): 4,223 to 6,777 s each on 4 vCPUs (AMD EPYC).", "r²SCAN relaxation, 127 runs (168 atoms): 143 to 1,041 s each on 16 vCPUs (AMD EPYC, Intel Xeon).", "HSE06 single point, 4 runs (168 atoms): 606 to 761 s each on 16 vCPUs (AMD EPYC, Intel Xeon)."]}